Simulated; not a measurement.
{"formula": "CsRb2AuO", "space_group": "P4/mmm", "property": "plasma frequency and Fermi velocity", "method": {"name": "r²SCAN+rVV10", "program": "The DFT code and BoltzTraP2 26.3.1", "known_error": "In our tests on 28 metals, its plasma frequencies missed the measured ones by 13% in the median and were mostly too high, most of all in the magnets Fe and FeSn, at 1.7 and 2.6 times the measured."}, "notes": ["BoltzTraP2 interpolated the bands from 294 irreducible k-points. The sums over the Fermi surface are at 300 K, without spin–orbit coupling. The plasma frequency is Drude's, unscreened. All electrons are taken to have one mean free path λ, which isn't calculated. Correlations that make electrons heavier are left out."], "caution": "Some of these results are doubtful; see the notes after them.", "structure": {"cell": {"a": 5.458, "c": 5.707}, "sites": [["Cs", "1a", 0, 0, 0], ["Rb", "2e", 0, 0.5, 0.5], ["Au", "1c", 0.5, 0.5, 0], ["O", "1b", 0, 0, 0.5]], "relaxed_in": "r²SCAN+rVV10", "starting_structure": "a calculated one from the Alexandria database"}, "values": {"plasma_frequency_eV": 0.57, "rms_fermi_velocity_1e5_m_per_s": 1.85, "resistivity_times_mean_free_path_1e-16_ohm_m2": 338, "lowest_plasma_frequency_eV": 0.44, "highest_plasma_frequency_eV": 0.75, "resistivity_times_mean_free_path_along_best_axis_1e-16_ohm_m2": 180, "resistivity_times_mean_free_path_along_worst_axis_1e-16_ohm_m2": 600}, "ground_state": {"method": "r²SCAN+rVV10", "program": "dft", "energy_above_hull_meV_per_atom": 56, "magnetic_order": "none"}, "notes_on_the_results": {"notes": ["The plasma frequency is 0.44 eV in the ab plane and 0.75 along c, with a root mean square of 0.57. On their own k-mesh, these sums have 0.12 states per eV and atom at the Fermi level.", "The resistivity times λ is 600 × 10⁻¹⁶ Ω m² in the ab plane and 180 along c, with a harmonic mean of 338.", "In this method it has few carriers, whose number rests on a slight overlap of the bands, so these figures are only rough.", "The remaining notes are on the crystal's structure and ground state.", "The ground state's bands, in r²SCAN+rVV10, touch or overlap only slightly, and that functional can close a real gap."]}, "run_times": {"this_property": ["r²SCAN+rVV10 single point with band energies, 2 runs (5 atoms, 250 k-points): 24 s (bands at 58 k-points) and 32 s (bands at 128 k-points) on 4 vCPUs (Intel Xeon).", "r²SCAN+rVV10 single point with band energies, 3 runs (5 atoms, 250 k-points): from 5 s (bands at 294 k-points) to 12 s (bands at 320 k-points) on 16 vCPUs, summing to 26 s.", "BoltzTraP2, band interpolation and Boltzmann transport, 3 runs (5 atoms, 4 bands): from 2 s (58 irreducible k-points) to 3 s (294 irreducible k-points) on 4 vCPUs (AMD EPYC), summing to 7 s.", "Together these used 11 vCPU-minutes."]}}